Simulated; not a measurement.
{"formula": "YAgS2", "space_group": "R-3m", "property": "relaxed structure and formation energy", "method": {"name": "r²SCAN+rVV10", "program": "dft"}, "notes": ["A learned potential took the relaxation's first steps, and DFT finished it. No distortion of lower symmetry was looked for, except any that an order of spins or orbitals brings, so the crystal may be unstable against one.", "The hull is built from a list of measured and predicted phases of these elements, in the same method. Most of those were relaxed by a learned potential and then loosely by DFT, which in a few left the potential's cell as it was.", "In our tests the cohesive energies of 22 transition metals missed by 0.4 eV per atom on average, and a compound carries its elements' errors in proportion.", "r²SCAN+rVV10 puts Cu's and Ag's filled d levels too high, so such a compound's gap is typically 0.6 to 1.1 eV too narrow, and can close."], "values": {"formation_energy_eV_per_atom": -1.491, "energy_above_hull_meV_per_atom": 79, "cohesive_energy_eV_per_atom": 4.91, "band_gap_eV": 2.42, "gap_is_direct": false, "least_direct_gap_eV": 2.99, "density_g_per_cm3": 4.09, "volume_Å3_per_atom": 26.48, "magnetic_order": "none", "dimensions_of_bonding": 3, "is_polar": false, "nearest_neighbours_Å": {"Ag–S": 2.34, "Y–S": 2.73}, "neighbours": {"Ag": "2 S at 2.34 Å (180° apart)", "Y": "6 S at 2.73 Å [YS₆ octahedron, angles 85 to 95°]", "S": "1 Ag at 2.34 Å and 3 Y at 2.73 Å"}, "lowest_mixture_of_other_formulas": [{"formula": "Y2S3", "space_group": "Pnma", "share_of_atoms": 0.625, "formation_energy_eV_per_atom": -2.427, "structure_is_from": "the Materials Project"}, {"formula": "Ag2S", "space_group": "P2_1/c", "share_of_atoms": 0.375, "formation_energy_eV_per_atom": -0.107, "structure_is_from": "the Materials Project"}], "energy_above_that_mixture_meV_per_atom": 66}, "structure": {"cell": {"a": 4.032, "c": 22.571}, "sites": [["Ag", "3a", 0, 0, 0], ["Y", "3b", 0, 0, 0.5], ["S", "6c", 0, 0, 0.1035]], "relaxed_in": "r²SCAN+rVV10", "before_relaxation": {"source": "a calculated one from the Alexandria database", "space_group": "R-3m", "cell": {"a": 4.094, "c": 22.641}, "sites": [["Ag", "3a", 0, 0, 0], ["Y", "3b", 0, 0, 0.5], ["S", "6c", 0, 0, 0.1044]]}}, "notes_on_the_results": {"notes": ["Through its 6 S, Y shares edges with 6 Y. That count leaves out Ag.", "The formation energy is relative to fcc Ag, hcp Y (ferromagnetic in r²SCAN+rVV10, unlike the real metal; the moments lower that metal by about 40 meV per Y atom) and orthorhombic S₈.", "The crystal lies 79 meV per atom above another structure of this formula, one built by analogy with a form of YAgTe₂, in space group P-42_1m. That structure has a formation energy of −1.570 eV per atom and 21.6 Å³ per atom, and is listed with 8 atoms in its primitive cell. On its own mesh of k-points, that structure's gap is 1.6 eV in r²SCAN+rVV10.", "The Y₂S₃ in the mixture lies 10 meV per atom below a measured form, which is in space group P2_1/m (COD 4030479).", "No moments survive from a start with parallel spins.", "The band gap is indirect, from the zone-boundary point k = (0, 0, 1.5) to a point near k = (0.37, 0, 1.42). The least direct gap lies at Γ. Here k is in the reciprocal axes of the conventional cell."], "on_the_method": {"known_error": "On compounds with a large volume per atom in our tests, it missed measured formation enthalpies by 0.06 eV per atom and volumes by 1.7% on average. Its competing phases and elements may have used any of our builds. Put on one zero, their energies agreed within 0.13 meV per atom in nine of ten, but about one magnetic run in fifty ended in another state."}}, "run_times": {"relaxation_and_ground_state": ["The learned potential PET-MAD, first guess at the structure, which DFT may not use (4 atoms): 11 s on 4 vCPUs (Intel Xeon).", "r²SCAN+rVV10 single point, 2 runs (4 atoms): 5 s (100 k-points, spin-polarised) and 6 s (400 k-points) on 4 vCPUs (Intel Xeon).", "r²SCAN+rVV10 relaxation (4 atoms, 100 k-points, 5 steps): 7 s on 4 vCPUs (Intel Xeon).", "r²SCAN+rVV10 single point with band energies, 3 runs (4 atoms, 100 k-points): from 6 s (bands at 31 k-points) to 7 s (bands at 68 k-points) on 4 vCPUs (Intel Xeon), summing to 19 s.", "Together these used 3.2 vCPU-minutes."]}}